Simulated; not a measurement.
{"material": "amorphous In₃₈Ga₃₅Sn₂₇ oxide", "nominal_atomic_percent": {"Ga": 13.28, "In": 14.42, "O": 62.05, "Sn": 10.25}, "how_its_cells_were_made": "The learned potential PET-MAD-S 1.6 cooled 6 melts of about 101 atoms (starting temperature 3800 to 4000 K) at 83 to 87 K/ps, with its pressure corrected to DFT's, to 45% of their starting temperature, and then to 300 K in a few ps. VASP, in r²SCAN+rVV10 without spin, then relaxed each glass's atoms and volume at 0 K. Springs kept the hot anions from pairing. So fast a quench leaves more disorder than a real glass has, and the composition may really crystallise or unmix.", "cell": "Number 3 of 6. One cell's values scatter about the glass's.", "atoms_in_the_cell": {"Ga": 13, "In": 15, "O": 64, "Sn": 11}, "structure": {"method": "A learned potential's quench, last relaxed in r²SCAN+rVV10 by our DFT code.", "cubic_cell_side_angstrom": 10.882, "positions_angstrom": {"Ga": [[8.38, 0.84, 7.36], [2.84, 3.53, 0.79], [0.12, 4.18, 5.59], [6.36, 2.51, 8.28], [1.11, 6.0, 3.55], [3.75, 2.32, 6.62], [7.95, 5.8, 0.55], [3.21, 5.88, 6.12], [4.57, 8.56, 9.66], [2.36, 0.13, 4.4], [6.21, 10.87, 10.47], [3.83, 0.72, 1.72], [10.85, 9.07, 4.06]], "In": [[5.86, 3.54, 1.1], [4.18, 8.34, 4.48], [0.01, 9.87, 9.24], [2.97, 1.09, 9.67], [5.09, 10.21, 7.24], [3.11, 3.26, 3.84], [6.56, 2.53, 4.97], [7.65, 7.97, 9.11], [2.0, 8.86, 1.43], [0.65, 1.47, 7.04], [9.1, 4.22, 2.55], [9.42, 4.64, 8.43], [9.93, 7.31, 6.22], [10.69, 6.91, 10.66], [9.12, 9.55, 1.22]], "O": [[0.31, 8.41, 7.6], [3.07, 4.96, 10.5], [4.07, 4.39, 2.11], [7.27, 1.23, 9.37], [3.3, 5.33, 7.88], [1.73, 3.08, 2.2], [6.73, 9.16, 3.45], [0.35, 5.51, 9.25], [7.63, 2.51, 6.94], [3.54, 10.15, 5.75], [7.57, 6.45, 4.72], [8.08, 7.47, 7.2], [0.94, 10.1, 5.33], [4.62, 10.75, 9.5], [5.53, 3.43, 9.6], [6.31, 0.44, 4.7], [8.37, 2.89, 4.0], [7.22, 5.27, 2.24], [10.7, 4.72, 3.78], [4.78, 6.22, 5.31], [1.55, 2.63, 10.47], [7.83, 3.59, 0.49], [6.33, 9.07, 10.15], [8.33, 6.03, 9.65], [2.07, 4.88, 4.94], [9.83, 2.36, 1.72], [3.05, 2.68, 8.31], [8.71, 10.81, 2.99], [9.35, 8.67, 10.13], [5.63, 5.68, 0.16], [4.11, 2.16, 0.53], [2.88, 9.49, 3.22], [2.62, 7.58, 5.78], [7.93, 7.69, 1.33], [8.88, 0.42, 5.57], [6.33, 4.89, 7.47], [3.5, 1.24, 3.4], [9.2, 8.73, 4.87], [1.73, 10.87, 8.23], [2.27, 0.17, 0.78], [2.32, 1.72, 5.65], [2.09, 6.62, 2.11], [0.6, 0.69, 3.21], [10.34, 0.38, 0.09], [10.0, 0.46, 8.06], [7.25, 10.22, 7.33], [5.55, 7.17, 8.62], [10.86, 8.95, 2.23], [6.1, 2.19, 2.69], [5.86, 8.59, 5.88], [9.79, 5.27, 6.5], [9.78, 5.65, 1.11], [3.7, 7.98, 0.28], [5.2, 1.43, 7.25], [1.09, 8.5, 10.49], [10.66, 2.4, 5.38], [7.68, 0.33, 0.76], [9.66, 2.84, 9.27], [3.64, 8.84, 8.09], [4.95, 7.22, 2.78], [0.75, 3.59, 7.36], [5.28, 10.6, 1.35], [4.63, 3.33, 5.32], [0.37, 7.32, 4.53]], "Sn": [[3.99, 6.28, 1.29], [5.08, 5.28, 9.04], [7.54, 9.75, 5.3], [0.73, 1.49, 1.33], [6.95, 7.17, 3.0], [1.84, 4.23, 8.92], [6.44, 6.58, 6.37], [2.04, 9.15, 6.89], [6.69, 0.27, 2.69], [8.79, 1.91, 10.75], [9.7, 1.37, 3.99]]}}, "density": {"method": "The volume that VASP's r²SCAN+rVV10 gave after the learned potential's quench.", "known_error": "It was 4% from the measured density (root mean square) in 45 oxide glasses and dense films.", "g_per_cm3": 6.39}, "thermal_conductivity": {"method": "Calculated by the harmonic theory of Allen and Feldman, in r²SCAN+rVV10 without spin, by our plane-wave PAW DFT code. That relaxed the cell's atoms again at its volume, to 0.003 eV/Å, and found its force constants by perturbation theory, at 500 eV and Γ. They were interpolated to 4×4×4 wavevectors, with the long-ranged forces of the Born charges. A mode's diffusivity sums its couplings to the others by the heat flux, and we gave that sum's delta function a Gaussian's standard deviation of 1 meV, which is four spacings of the lower half of the modes. The modes have Bose–Einstein statistics, and the structure is frozen at every temperature. Anharmonicity, the long free paths of sound waves, any electrons' heat and a film's interfaces are left out.", "known_error": "It usually reads low, and it failed its check on films. For about 55 bulk oxide glasses at room temperature, it gave a median 0.8 of the measured value, and 0.65 to 1.1 for eight in ten. About a quarter of those were measured as diffusivities, which we multiplied by our own heat capacities. For 19 oxide and nitride films the median was 0.8 too, but that range was 0.5 to 1.6, and it predicted the changes between one laboratory's films no better than assuming none. In–Zn and In–Ga–Zn oxides read 0.45 to 0.75, and no oxide of Hf or Zr could be checked. Other temperatures are nearly unchecked, and the cold values can be much lower still, as Si₃N₄'s was at 100 K.", "cautions": ["Some of these results are doubtful; see the notes after them."], "at_300_k_w_per_m_k": 0.815, "along_x_y_and_z_at_300_k_w_per_m_k": [0.81, 0.777, 0.857], "by_temperature_w_per_m_k": {"100 K": 0.459, "150 K": 0.601, "200 K": 0.699, "250 K": 0.767, "300 K": 0.815, "400 K": 0.873, "500 K": 0.905, "600 K": 0.924}, "notes_on_the_results": {"cautions": ["In this cell, some interpolated modes away from Γ are imaginary, and are left out."]}}, "dielectric_response": {"method": "Perturbation theory in r²SCAN+rVV10 by our DFT code, on a shifted 2×2×2 mesh, with the ions' part from the harmonic modes at Γ. One soft mode can dominate that part in a cell.", "known_error": "These weren't themselves checked against measurements. In 356 oxide cells both constants were a median 2% above those of a method in VASP, whose static constant erred by about 25% against measured oxides. That one was 1.6 to 1.8 times too high for five of nine films with much La or Zr, and only 0.4 to 0.6 of the four highest measured constants, those of Nb₂O₅, SrTa₂O₆, LaLuO₃ and a bismuth borate.", "electronic_dielectric_constant": 4.19, "static_dielectric_constant": 22.2, "mean_born_charges_e": {"Ga": 2.99, "In": 3.35, "O": -2.08, "Sn": 4.02}}, "run_times": ["r²SCAN+rVV10 relaxation, perturbation theory with a field and Allen–Feldman sums in our DFT code (103 atoms): 682 s on 16 vCPUs (AMD EPYC)."]}